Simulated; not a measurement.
{"formula": "NaBr·2H2O", "space_group": "P2_1/c", "property": "surface energy and band edges", "of": {"face": "(0 1 0)", "termination": "H, with O at 0.19 Å beneath it as cut"}, "method": {"name": "r²SCAN+rVV10 on a slab, with HSE06 for the band edges that are marked so", "program": "dft", "known_error": "In our tests on ten faces, ionisation energies were on average 0.4 eV off in HSE06 and 0.8 in r²SCAN, and up to 1.1 and 1.7 too low (MgO), and seven faces' affinities 0.3 and 0.4 eV off on average, and up to 0.9 and 1.2; the surface energy is untested."}, "notes": ["Layers, chains or molecules can stay where the learned potential left them, with forces under the limit, so the outer atoms' moves are unsure.", "The cut breaks 5.1 Na–Br (2.93 Å) and 5.1 Na–O (2.36 Å) bonds per nm², for the two new faces together.", "The slab is bare and stoichiometric. A learned potential (PET-OMat) chose its cut and starting positions, from which r²SCAN+rVV10 relaxed it, with its middle held. A reconstruction may have been missed.", "The remaining notes are on the crystal's structure and ground state.", "The gap in r²SCAN+rVV10 is typically 20 to 30% too narrow, by our tests."], "structure": {"cell": {"a": 6.553, "b": 10.271, "c": 6.637, "beta": 115.31}, "sites": [["Na", "4e", 0.0099, 0.1674, 0.4533], ["O", "4e", 0.2073, 0.6851, 0.8303], ["O", "4e", 0.2211, 0.0115, 0.7234], ["H", "4e", 0.2183, 0.5969, 0.7807], ["H", "4e", 0.2434, 0.0405, 0.8714], ["H", "4e", 0.3609, 0.7036, 0.9373], ["H", "4e", 0.3707, 0.5135, 0.2392], ["Br", "4e", 0.2948, 0.1195, 0.2182]], "relaxed_in": "r²SCAN+rVV10", "starting_structure": "a calculated one from the Materials Project", "slab": {"atoms": 96, "thickness_A": 30.8, "surface_cell": {"a": 6.55, "b": 6.64, "gamma": 115.3}}}, "values": {"surface_energy_J_per_m2": 0.29, "ionisation_energy_eV": 6.8, "electron_affinity_eV": 1.85, "ionisation_energy_hse06_eV": 7.3, "electron_affinity_hse06_eV": 1.56, "gap_at_face_eV": 4.96, "tensile_surface_stress_averaged_over_directions_N_per_m": 0.0, "outer_atoms_move_out_from_slab_middle_A": {"H": -0.17}}, "ground_state": {"method": "r²SCAN+rVV10", "program": "dft", "energy_above_hull_meV_per_atom": 0, "magnetic_order": "none"}, "notes_on_the_results": {"notes": ["Another cut of this face gives 0.32 J/m²."]}, "run_times": {"this_property": ["The learned potential PET-OMat, first guess at the structure, which DFT may not use (32 atoms): 13 s on 4 vCPUs (AMD EPYC).", "The learned potential PET-OMat, screening and relaxations of candidate slabs, 5 runs: from 5.6 min (at most 128 atoms, 1 face) to 21 min (at most 128 atoms, 12 faces) on 16 vCPUs (AMD EPYC), summing to 51 min.", "r²SCAN+rVV10 relaxation in a fixed cell, 10 runs (cell with vacuum): from 19 s (64 atoms, 6 k-points, 7 steps) to 72 s (96 atoms, 6 k-points, 9 steps) on 16 vCPUs (AMD EPYC), summing to 6.1 min.", "r²SCAN+rVV10 single point, 18 runs: from 8 s (32 atoms, 48 k-points) to 43 s (96 atoms, 8 k-points, cell with vacuum) on 16 vCPUs, summing to 5.9 min.", "r²SCAN+rVV10 single point with band energies, 5 runs (96 atoms, cell with vacuum): from 42 s (8 k-points, bands at 17 k-points) to 58 s (16 k-points, bands at 20 k-points) on 16 vCPUs (AMD EPYC), summing to 4.0 min.", "r²SCAN+rVV10 single point with band energies, 2 runs (32 atoms, bands at 1 k-point): 8 s (20 k-points) and 13 s (18 k-points) on 4 vCPUs (AMD EPYC).", "HSE06 single point with band energies (32 atoms, 20 k-points, bands at 2 k-points): 23 s on 16 vCPUs (AMD EPYC).", "HSE06 single point, 5 runs (64 atoms, 4 k-points, cell with vacuum): 32 to 51 s each on 16 vCPUs (AMD EPYC), summing to 3.5 min.", "Together these used 19 vCPU-hours.", "These runs were for 5 cuts of its faces together."]}}